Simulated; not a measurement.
{"formula": "GdLuO3", "space_group": "Pnma", "property": "vacancy", "of": {"defect": "Gd vacancy", "charge": 0}, "method": {"name": "r²SCAN supercell, relaxed in a fixed cell", "program": "dft", "known_error": "In 25 pure metals the vacancy's energy was 0.3 eV from the measured one on average and up to 1.1 eV off, and five vacancies other than O's in compounds with a gap were 0.2 to 1.1 eV too low; no alloy or metallic compound was checked, and of magnetic compounds only two oxides, whose O vacancies were 0.3 and 0.9 eV too high."}, "notes": ["It is in an antiferromagnetic supercell of 80 atoms that repeats every 11.3 Å.", "In the compound the chemical potential of Gd is at most its element's, and wherever it is lower, the vacancy costs less by as much.", "Only the neutral defect was calculated, though in a crystal with a gap a charged one may cost less.", "The remaining notes are on the crystal's structure and ground state.", "The gap in r²SCAN is typically 20 to 30% too narrow, by our tests.", "r²SCAN can choose the wrong magnetic order, or give one to a crystal that really has none."], "caution": "Some of these results are doubtful; see the notes after them.", "structure": {"cell": {"a": 5.905, "b": 8.263, "c": 5.632}, "sites": [["Gd", "4c", 0.0563, 0.25, 0.4805], ["Lu", "4a", 0, 0, 0], ["O", "4c", 0.4319, 0.25, 0.6406], ["O", "8d", 0.191, 0.5742, 0.6874]], "relaxed_in": "r²SCAN", "starting_structure": "a calculated one from the Materials Project"}, "values": {"formation_energy_with_its_atom_put_in_its_element_eV": 11.77, "the_same_with_no_atom_moved_eV": 14.46, "element_as": "ferromagnetic hcp Gd (space group P6_3/mmc)", "change_of_net_moment_muB": 6.0}, "ground_state": {"method": "r²SCAN", "program": "dft", "energy_above_hull_meV_per_atom": 46, "magnetic_order": "antiferromagnetic"}, "notes_on_the_results": {"notes": ["Another defect let the crystal relax to a form that is 4 meV per atom lower, so the crystal is unstable at 0 K, and these numbers are for the undistorted form.", "Relaxing moves the nearest atoms: 6 O by between 0.20 Å inwards and 0.41 Å outwards. The distances that shorten by 0.4 Å or more, to under 3.6 Å, are 2 Gd–O from 3.03 to 2.57 Å, 1 O–O from 2.90 to 1.50 Å, 1 Gd–O from 3.57 to 3.14 Å and 4 Lu–O from 4.10 to 3.44 Å.", "The crystal's gap in r²SCAN is 4.31 eV, and the vacancy leaves 2.0 empty states in it, about 3.5 eV above the valence band, and 1.0 empty states about 0.2 eV above the valence band.", "Many real oxides, nitrides and halides trap a hole on one or two anions beside a cation's vacancy, and a functional without exact exchange tends to spread it. So such a vacancy's empty levels may lie much deeper in the gap, and nothing here shows that it is a shallow acceptor.", "A learned potential (PET-OMat) gave DFT its first guess. It finds the crystal itself ready to distort, which may be its own error, so it didn't look for other minima, and one may be lower. Eight further starting structures for DFT had a new bond between two of the vacancy's anions, or one anion moved into the empty site. One of the first kind gave the lowest form. Also relaxed: the same site from a starting structure with an anion in the empty site, 0.37 eV higher (its largest move is O's 0.49 Å and its shortest new contact is O–O at 2.43 Å); the same site from a starting structure with an anion in the empty site, 0.40 eV higher (its largest move is O's 0.83 Å and its shortest new contact is Gd–O at 2.48 Å); the same site from its first guess, 0.47 eV higher (its largest move is O's 0.43 Å and its shortest new contact is Gd–O at 2.54 Å); the same site from a starting structure with bonded anions, 0.77 eV higher; the same site from a starting structure with bonded anions, 1.17 eV higher; the same site from a starting structure with bonded anions, 1.41 eV higher; the same site from a starting structure with an anion in the empty site, 3.01 eV higher.", "The remaining notes are on the crystal's structure and ground state.", "Another structure of this formula, one built by analogy with a form of GdErO₃, in space group C2, lies 35 meV per atom below the crystal."]}, "run_times": {"this_property": ["The learned potential PET-OMat, relaxations of a supercell with a vacancy (79 atoms, 1 defect position): 73 s on 16 vCPUs (AMD EPYC).", "r²SCAN relaxation in a fixed cell, 13 runs (8 k-points, spin-polarised): from 95 s (80 atoms, 5 steps) to 11 min (79 atoms, 32 steps) on 16 vCPUs (AMD EPYC), summing to 60 min.", "r²SCAN single point, 9 runs (79 atoms, spin-polarised): from 50 s to 1.9 min (both of those: 8 k-points) on 16 vCPUs (AMD EPYC), summing to 12 min.", "r²SCAN single point, 2 runs (20 atoms, spin-polarised): 29 s (32 k-points) and 48 s (64 k-points) on 4 vCPUs (AMD EPYC).", "Together these used 20 vCPU-hours.", "Its runs, timed or not, include those on the perfect crystal, but not any shared ones behind its element's energy."]}}